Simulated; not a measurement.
{"formula": "Rb2Mg5As4", "space_group": "Cmcm", "property": "doping limits", "method": {"name": "r²SCAN+rVV10 supercells of the charged native defects, at one k-point, corrected for their size, and set against HSE06's band edges", "program": "VASP 6.6.1, with our DFT code for the band edges and the permittivity, and pydefect 0.10.1 for the correction", "known_error": "Where two crystals' limits differed by 0.75 eV or more, the one with the lower value had reached the higher measured carrier density in 26 of 26 p-type pairs, mostly against three oxides, and 36 of 47 n-type ones, and in wide gaps the limits can be too hopeful by 0.7 eV or more."}, "notes": ["The limits are from vacancies of Rb, Mg and As; interstitial Rb, Mg and As; the antisites As on Rb, As on Mg, Rb on As, Mg on As and Mg on Rb. Net charges are in brackets, with any spin. With its electrons paired, each is taken at its usual charges, or, if it has none, at growing charges of both signs, up to one that is too great for it, and beyond 4 only as far as its ions' full charges lead. Unpaired electrons are tried where one of those states has a level for them. A listed state needn't be the defect's stable one anywhere in the gap, and at a high charge may include carriers that the host traps beside it. The supercell has 66 atoms, and its images lie 12.2 Å apart. There, at one mean-value k-point, away from Γ, VASP relaxed 123 defect structures with PBEsol, and then, with r²SCAN+rVV10, each defect's best at each charge that it held. A relaxation stops, often at its first step in the second functional, once it is predicted to gain under 4 meV more in the first or 8 meV in the second, and that gain is counted. One that runs out of steps may have up to 50 meV left. The size correction (after Kumagai and Oba) uses a static permittivity of 11.1 to 12.8 by axis.", "A limit is the Fermi level at which the first of these native defects costs nothing, and says nothing of whether a dopant dissolves or is shallow.", "The remaining notes are on the crystal's structure and ground state.", "The gap in r²SCAN+rVV10 is typically 20 to 30% too narrow, by our tests."], "structure": {"cell": {"a": 12.218, "b": 7.332, "c": 12.309}, "sites": [["Rb", "8e", 0.2123, 0, 0], ["Mg", "4c", 0, 0.0061, 0.25], ["Mg", "8f", 0, 0.3588, 0.6093], ["Mg", "8g", 0.1441, 0.3741, 0.25], ["As", "8f", 0, 0.2726, 0.0964], ["As", "8g", 0.1567, 0.7452, 0.25]], "relaxed_in": "r²SCAN+rVV10", "starting_structure": "a guess, made by putting other elements into another crystal's structure, and relaxing or resizing it with learned potentials"}, "values": {"host_band_gap_eV": 2.1, "p_type_limit_above_valence_band_eV": -0.39, "n_type_limit_below_conduction_band_eV": -0.27, "growth_for_these_limits": "the best for each doping"}, "ground_state": {"method": "r²SCAN+rVV10", "program": "our DFT code", "energy_above_hull_meV_per_atom": 0, "magnetic_order": "none"}, "notes_on_the_results": {"notes": ["Aligned by the mean electrostatic potential, HSE06's valence-band top lies 0.23 eV below r²SCAN+rVV10's, and its conduction-band bottom 0.08 eV below r²SCAN+rVV10's, whose gap is 1.95 eV with the supercell's settings. The chemical potentials are bounded by the crystal's competing phases, calculated in our DFT code with r²SCAN+rVV10 at 0 K. Any lower form of its own formula is ignored.", "p-type limit: −0.39 eV, counted from the valence-band top into the gap, and so inside the band. Only with the Fermi level there would As on Mg (3+) and interstitial Mg (2+) cost nothing. This is in the growth that favours p-type doping most, with chemical potentials, counted from the elements at 0 K, of −1.03 eV for Rb, −1.13 eV for Mg and −0.35 eV for As, in equilibrium with solid RbMgAs (structure by analogy). The limit depends on how stable solid RbMgAs really is, for which only a predicted structure was used.", "In that growth, with the Fermi level at the valence-band top, the formation energies, in the order in which the donors would pin it, are 1.17 eV for As on Mg (3+), 0.78 eV for interstitial Mg (2+), 0.83 eV for As on Mg (2+, spin 1/2), 1.70 eV for the As vacancy (3+), 0.60 eV for Mg on Rb (+), 1.24 eV for As on Rb (2+), 2.02 eV for interstitial As (3+), 3.00 eV for Rb on As (4+), 1.61 eV for the As vacancy (2+, spin 1/2), 1.68 eV for interstitial As (2+, spin 1/2), 0.88 eV for As on Mg (+), 3.71 eV for Mg on As (4+, spin 1/2), 2.83 eV for Rb on As (3+, spin 1/2), 5.08 eV for Mg on As (5+), 3.06 eV for Mg on As (3+), 3.23 eV for Rb on As (2+), 1.72 eV for As on Rb (+, spin 1/2), 1.73 eV for interstitial As (+), 3.83 eV for Mg on As (2+, spin 1/2), 2.02 eV for the As vacancy (+), 2.20 eV for interstitial Rb (+), 2.49 eV for interstitial Mg (+, spin 1/2), 4.46 eV for Mg on As (+, spin 1) and 4.85 eV for Rb on As (+, spin 1/2). Where a defect costs more at a greater charge, by these energies it never takes that charge with the Fermi level in the gap. As on Mg (3+) has 4 As at 2.52 to 2.57 Å and 2 Mg at 3.23 Å, where Mg had 4 As at 2.61 to 2.73 Å and 2 Mg at 3.15 Å.", "n-type limit: −0.27 eV, counted from the conduction-band bottom into the gap, and so inside the band. Only with the Fermi level there would the Rb vacancy (−) and the Mg vacancy (2−) cost nothing. By HSE06's edges that is too near the edge to tell whether n-type doping is hindered. This is in the growth that favours n-type doping most, with chemical potentials, counted from the elements at 0 K, of −0.57 eV for Rb, 0.00 eV for Mg and −1.99 eV for As, in equilibrium with elemental Mg.", "In that growth, with the Fermi level at the conduction-band bottom, the formation energies, in the order in which the acceptors would pin it, are 0.27 eV for the Rb vacancy (−), 0.54 eV for the Mg vacancy (2−), 3.78 eV for As on Rb (4−), 3.33 eV for the As vacancy (3−), 4.44 eV for the As vacancy (4−, spin 1/2), 3.41 eV for As on Rb (3−, spin 1/2), 3.64 eV for Mg on As (3−), 2.68 eV for the As vacancy (2−, spin 1/2), 2.84 eV for Mg on As (2−, spin 1/2), 3.19 eV for As on Rb (2−), 1.68 eV for the Mg vacancy (−, spin 1/2), 5.59 eV for interstitial As (3−), 8.75 eV for Rb on As (4−), 2.34 eV for the As vacancy (−, spin 1), 7.22 eV for Rb on As (3−, spin 1/2), 2.60 eV for Mg on As (−, spin 1), 2.94 eV for interstitial As (−), 6.04 eV for Rb on As (2−), 3.84 eV for As on Rb (−, spin 1/2) and 5.23 eV for Rb on As (−, spin 1/2). Where a defect costs more at a greater charge, by these energies it never takes that charge with the Fermi level in the gap. Around the Rb vacancy (−), its 8 nearest As (at first 3.48 to 4.07 Å away) move about 0.05 Å outwards, its 10 nearest Mg (at first 3.66 to 4.21 Å away) move about 0.05 Å inwards, and its 2 nearest Rb (at first 3.78 Å away) move about 0.25 Å inwards.", "As on Rb (4+) and As on Rb (3+) are left out, since each doesn't hold that charge here, and takes electrons from the valence band or from distant atoms. Interstitial As (2−) is left out, since it doesn't hold that charge here, and gives electrons to the conduction band or to distant atoms. Whether a defect holds a charge was tested only in PBEsol or r²SCAN, so a state that is left out might be held with the Fermi level between r²SCAN's band edge and HSE06's. The p-type limit lies beyond r²SCAN's own band edge, so such a state could pin the Fermi level sooner. A hole or an electron in a wide orbital that is made of a band's own states is taken to move with that band's edge from r²SCAN to HSE06. The formation energies above include that change, which is 0.46 eV for Mg on As (5+) and −0.08 eV for Rb on As (3−, spin 1/2)."]}, "run_times": {"this_property": ["Our DFT code, r²SCAN single point (22 atoms, 16 k-points): 16 s on 4 vCPUs (Intel Xeon).", "Our DFT code, r²SCAN single point (22 atoms, 81 k-points): 9 s on 16 vCPUs (AMD EPYC).", "Our DFT code, r²SCAN single point with band energies, 2 runs (22 atoms, 16 k-points): 6 s (bands at 17 k-points) and 18 s (bands at 43 k-points) on 16 vCPUs.", "Our DFT code, r²SCAN single point with band energies, 2 runs (22 atoms): 28 s (16 k-points, bands at 8 k-points) and 37 s (32 k-points, bands at 4 k-points) on 4 vCPUs (Intel Xeon).", "Our DFT code, HSE06 single point with band energies (22 atoms, 24 k-points, bands at 1 k-point): 1.9 min on 32 vCPUs (Intel Xeon).", "Our DFT code, r²SCAN DFPT Γ-point phonons, permittivity and Born charges with their ground state (22 atoms, 32 k-points, further k-points of its own for the field's response): 2.5 min on 16 vCPUs (AMD EPYC).", "pydefect, finite-size charge corrections, 172 runs: 2 to 3 s each on 4 vCPUs, summing to 6.5 min.", "Its runs, timed or not, include those on the perfect crystal, and any on an element, but not those behind its hull of competing phases."]}}